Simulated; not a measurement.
{"formula": "Ba2Ag2NpS5", "space_group": "C2/m", "property": "magnetic ground state among collinear orders", "method": {"name": "r²SCAN+rVV10", "program": "dft", "known_error": "On compounds of Ce, Yb and the actinides in our tests, it told rightly whether a magnet has a net moment or is an antiferromagnet in 29 of 41, and gave moments to 30 of 43 that have no magnetic order."}, "notes": ["The moments are spins alone, and a site's is that within a sphere whose radius is about 0.4 of its atom's shortest bond.", "A label such as S2 counts that element's sites, in the structure's order.", "The values with spin–orbit coupling rest on a further run, with no atom moved and the spins started along c. All the others leave it out. A small change in an actinide's spin doesn't show that the coupling matters little.", "A partly filled 5f shell has several states in r²SCAN, and a calculation can end in one that is up to 0.1 eV per atom above the lowest, with another gap and another ranking of the magnetic orders.", "The moments on neptunium are the spins alone, without the orbital moment, which opposes the spin and is usually as large or larger. The real moments on neptunium, and their order, may be quite different, or they may vanish.", "r²SCAN puts the filled 5f levels of neptunium too high and the empty ones too low, so the real gap may be much wider than r²SCAN's."], "caution": "Some of these results are doubtful; see the notes after them.", "structure": {"cell": {"a": 13.854, "b": 4.179, "c": 9.883, "beta": 118.88}, "sites": [["Ag", "4i", 0.422, 0, 0.6811], ["Ba", "4i", 0.1672, 0, 0.7224], ["Np", "2a", 0, 0, 0], ["S", "2d", 0, 0.5, 0.5], ["S", "4i", 0.1663, 0, 0.2896], ["S", "4i", 0.3911, 0, 0.0565]], "relaxed_in": "r²SCAN+rVV10", "starting_structure": "a guess, made by putting other elements into another crystal's structure, and relaxing or resizing it with learned potentials"}, "values": {"magnetic_order": "ferromagnetic", "kind_of_order_is_decided_in_this_method": false, "net_moment_μB_per_formula_unit": 3.0, "magnetisation_T": 0.14, "site_moments_μB": {"Np": 2.98, "S2": -0.06, "S3": -0.04}, "with_spin_orbit": {"sizes_of_spin_moments_μB": {"Np": 2.82}, "net_spin_moment_μB_per_formula_unit": 2.87}, "without_it_on_the_same_k_points": {"sizes_of_spin_moments_μB": {"Np": 2.98}, "net_spin_moment_μB_per_formula_unit": 3.0}, "list_of_orders": null}, "ground_state": {"method": "r²SCAN+rVV10", "program": "dft", "energy_above_hull_meV_per_atom": 0}, "notes_on_the_results": {"notes": ["A run with spin–orbit coupling can settle in several states, so it was started both afresh and from the saved density of a run without the coupling. The start from the density gives the values with the coupling, since it ended 126 meV per Np atom below the fresh start, which had a gap of 0.81 eV. These starts can't rule out a still lower state. Each run that read the density was on the DFT code, and its time includes a repeat of the run that saved it.", "The magnetic order is undecided, since the lowest states are too close to rank with confidence. One of them has opposed spins and no net moment, and the values are for another.", "No state is clearly lower than this one, of those found from six collinear starts. With the full k-points, and relaxed only where that promised a gain, the best other state lies 0.2 meV per Np lower. That is so slight that parallel spins are shown by convention.", "The rougher runs and the final ones disagree by far more than their k-points explain, so they probably reached different fillings of the orbitals. So the differences from parallel spins in rougher runs aren't couplings of the spins, and the order is in doubt."]}}